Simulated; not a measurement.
{"material": "GaN with Mg on 12.5% of the cation sites and Si on 12.5% of the cation sites, stress-free", "series": ["GaN with 6 Mg on cation sites and 6 X on cation sites, in a cell of 48 formula units, stress-free: the element X changes", "GaN with n Mg on cation sites and n Si on cation sites, in a cell of 48 formula units, stress-free: the number n changes", "GaN with 6 X on cation sites and 6 Si on cation sites, in a cell of 48 formula units, stress-free: the element X changes"], "method": "Plane-wave PAW DFT in our DFT code, with static nuclei, in a neutral periodic cell of 48 formula units, Ga36Mg6Si6N48. Structures were searched with the learned potential PET-MAD, which also proposed the steps, and relaxed on r²SCAN+rVV10's forces at the k-point (¼, ¼, ¼). Values in r²SCAN, PBEsol and LDA are each relaxed again in that functional, on its own lattice, and HSE06's are single points on the r²SCAN+rVV10 structures. Energies, gaps and charges are taken on four k-points that include Γ, after a search for lower electronic states, which also tries spin in the main method, and in the others if the gap is narrow. A gap is between the last filled and the first empty level there, a defect's included. The smooth cutoff is centred at 570 eV, or 510 eV in HSE06. The cell's size and c/a are free, and it keeps its hexagonal shape. The cations are in one fixed quasi-random arrangement. Coordinations are Hoppe's effective ones, with their weighted bond lengths. The dopants' and vacancies' sites aren't searched again in the reversed state, so it can differ in energy. Uniform reversal is a climbing elastic band on which the columns of atoms along c are held in step. The atoms are otherwise free. A barrier is its top over the starting state. That top wasn't tested for a second unstable direction, so a lower way may lie beside it. The polarisation is half the charge that a reversal moves along c, by Berry phases. Those phases, and the images' and the reversed state's energies, are at (¼, ¼, ¼). The steepest slope is the field along c at which the band's own path would run downhill throughout. Nothing is relaxed in a field, so it only estimates the intrinsic coercive field. Real films switch by nuclei and moving walls, at lower fields. The free path holds no atoms, and its barrier depends on the cell's size. It was searched with PET-MAD, on which its way between the saddles rests. The other methods have only the saddle that is highest in the main one.", "known_errors": ["The checks against measurements give mean differences, for r²SCAN+rVV10 unless another method is named. Our marks were set beforehand. A value's is in brackets, and changes between compositions or stresses have to be within 50% of their size, with 80% going the right way.", "The polarisation, against the remanent one of AlScN, AlBN, AlYN, AlGdN, GaScN and ZnMgO films: 7% off on 15 values (mark 10%); the changes are 37% off; 6 of 6 go the right way. This met our marks.", "The steepest slope of a uniform reversal's energy against its polarisation, in stress-free cells, against alloy films' coercive fields: 4.0 times as large on 9 values (mark 50%). This missed our marks. In clamped AlScN it's 6 times. Films switch by nuclei and moving walls.", "That slope's relative changes, against those of coercive fields: the changes are 39% off; 12 of 14 go the right way. This met our marks.", "Barriers have no measured values. Other dopants weren't checked, nor the effects of vacancies.", "VASP's r²SCAN+rVV10 differs by 1% on 6 barriers (of 228 meV per formula unit on average).", "In undoped crystals, on 24 barriers (of 409 meV per formula unit on average), the differences from the RPA are 3% for r²SCAN+rVV10, 4% for r²SCAN, 8% for PBEsol, 4% for LDA and 2% for HSE06.", "The free path is searched twice, the second time harder, and the lower sound one is kept. ", "Our DFT code warns that the Berry phases' mesh is coarse, but 2×2×4 k-points changed 7 polarisations by 0.2% at most.", "Another quasi-random arrangement of the dopants changed 12 uniform barriers by 4% on average, and 19 meV per formula unit at most."], "starting_state": {"r²SCAN+rVV10": {"a_A": 3.168, "c_A": 5.141, "c_over_a": 1.623, "mean_u": 0.3777, "least_and_most_buckling_of_a_column_A": [0.53, 0.74], "volume_per_cation_site_A3": 22.34, "by_element": {"Ga": {"coordination": 3.9, "bond_A": 1.939, "bader_charge_e": 1.66}, "Si": {"coordination": 3.9, "bond_A": 1.777, "bader_charge_e": 3.14}, "Mg": {"coordination": 3.9, "bond_A": 2.03, "bader_charge_e": 1.7}, "N": {"coordination": 3.7, "bond_A": 1.914, "bader_charge_e": -1.85}}}, "gap_eV": {"r²SCAN+rVV10": 2.08, "HSE06": 2.98}}, "uniform_reversal": {"by the layered hexagonal structure": {"motion": "Each buckled layer flattens, and buckles the other way.", "barrier_meV_per_formula_unit": {"r²SCAN+rVV10": 424.4, "r²SCAN": 432.4, "PBEsol": 395.9, "LDA": 408.1, "HSE06": 427.6}, "polarisation_uC_per_cm2": {"r²SCAN+rVV10": 134.7, "r²SCAN": 134.1, "PBEsol": 134.3, "LDA": 137.0}, "steepest_slope_as_a_field_there_and_back_MV_per_cm": {"r²SCAN+rVV10": [42.7, 42.7], "r²SCAN": [43.3, 43.1], "PBEsol": [40.4, 40.6], "LDA": [41.8, 41.7]}, "reversed_state's_energy_meV_per_formula_unit": {"r²SCAN+rVV10": 1.7, "r²SCAN": 1.7, "PBEsol": 1.5, "LDA": 1.5}, "r²SCAN+rVV10": {"anions'_mean_travel_against_the_cations_A": 1.258, "effective_charge_of_an_anion_over_that_travel_e": -2.99, "images": {"charge_switched_uC_per_cm2": [0.0, 6.2, 16.2, 32.8, 58.6, 94.1, 135.6, 176.3, 211.1, 236.7, 253.2, 263.2, 269.5], "energy_meV_per_formula_unit": [0.0, 21.8, 81.6, 172.4, 283.1, 383.3, 425.0, 384.3, 284.7, 174.1, 84.3, 24.5, 1.7], "largest_force_left_eV_per_A": 0.08}}, "top": {"r²SCAN+rVV10": {"a_A": 3.311, "c_A": 4.555, "c_over_a": 1.376, "mean_u": 0.5003, "least_and_most_buckling_of_a_column_A": [-0.01, 0.01], "volume_per_cation_site_A3": 21.62, "by_element": {"Ga": {"coordination": 3.8, "bond_A": 1.954, "bader_charge_e": 1.7}, "Si": {"coordination": 4.0, "bond_A": 1.812, "bader_charge_e": 3.12}, "Mg": {"coordination": 4.3, "bond_A": 2.072, "bader_charge_e": 1.71}, "N": {"coordination": 3.7, "bond_A": 1.933, "bader_charge_e": -1.88}}}, "gap_eV": {"r²SCAN+rVV10": 1.94, "HSE06": 2.77}}}}, "lowest_free_path_found": {"search": "PET-MAD relaxed 10 paths, towards 1 reversed state. The one that was kept, by its r²SCAN+rVV10 top, began as the route by the layered hexagonal structure, taken by single columns. It has 20 high summits in PET-MAD, of which r²SCAN+rVV10 refined 1.", "barrier_meV_per_formula_unit": {"r²SCAN+rVV10": 97.7, "r²SCAN": 92.1, "PBEsol": 91.9, "LDA": 98.7, "HSE06": 89.0}, "r²SCAN+rVV10": {"barrier_eV_per_cell": 4.69, "barrier_over_the_lowest_uniform_one": 0.23, "columns_at_the_top": {"under a fifth of the way": 18, "on their way": 1, "over four fifths of the way": 5}}, "top": {"r²SCAN+rVV10": {"a_A": 3.183, "c_A": 5.211, "c_over_a": 1.637, "mean_u": 0.435, "least_and_most_buckling_of_a_column_A": [-0.7, 0.77], "volume_per_cation_site_A3": 22.87, "by_element": {"Ga": {"coordination": 3.8, "bond_A": 1.936, "bader_charge_e": 1.67}, "Si": {"coordination": 4.0, "bond_A": 1.772, "bader_charge_e": 3.15}, "Mg": {"coordination": 3.9, "bond_A": 2.03, "bader_charge_e": 1.7}, "N": {"coordination": 3.7, "bond_A": 1.91, "bader_charge_e": -1.85}}}, "gap_eV": {"r²SCAN+rVV10": 2.07, "HSE06": 2.96}}}, "changes": {"from": "GaN, stress-free", "the barrier to uniform reversal by the layered hexagonal structure, in meV per formula unit": {"r²SCAN+rVV10": -65.8, "r²SCAN": -63.0, "PBEsol": -72.2, "LDA": -78.9, "HSE06": -62.1, "methods_agree_on_the_sign": "yes"}, "the barrier on the lowest free path found, in meV per formula unit": {"r²SCAN+rVV10": -28.5, "r²SCAN": -27.9, "PBEsol": -26.6, "LDA": -27.9, "HSE06": -27.4, "methods_agree_on_the_sign": "yes"}, "the polarisation that reverses by the layered hexagonal structure, in μC/cm²": {"r²SCAN+rVV10": 0.5, "r²SCAN": 0.6, "PBEsol": 0.6, "LDA": 0.4, "methods_agree_on_the_sign": "yes"}}, "r²SCAN+rVV10_structure_at_the_top_by_the_layered_hexagonal_structure": {"cell_A": [[9.932, 0.0, 0.0], [0.0, 11.468, 0.0], [0.0, 0.0, 9.11]], "fractional_positions": {"Ga": "0.0049 0.9936 0.9762; 0.1727 0.2492 0.9645; 0.0029 0.1683 0.2184; 0.1702 0.4175 0.2151; 0.0000 0.9965 0.4636; 0.1703 0.2523 0.4735; 0.9988 0.1657 0.7204; 0.1572 0.4144 0.7219; 0.0009 0.5020 0.9738; 0.0016 0.6645 0.2229; 0.1737 0.9132 0.2233; 0.0011 0.4995 0.4646; 0.1675 0.7453 0.4799; 0.9960 0.6677 0.7174; 0.1675 0.9161 0.7182; 0.3382 0.1703 0.2243; 0.4961 0.4203 0.2195; 0.4963 0.2559 0.4956; 0.3309 0.4987 0.9364; 0.5009 0.7460 0.9655; 0.4991 0.9196 0.2115; 0.5008 0.7454 0.4722; 0.5023 0.9158 0.7274; 0.8324 0.2513 0.9726; 0.6603 0.1758 0.2165; 0.6645 0.9997 0.4637; 0.8323 0.2477 0.4661; 0.6685 0.1654 0.7228; 0.8354 0.4157 0.7180; 0.6661 0.4966 0.9609; 0.8352 0.7500 0.9777; 0.8293 0.9203 0.2103; 0.6645 0.5002 0.4761; 0.8315 0.7539 0.4612; 0.6748 0.6702 0.7190; 0.8333 0.9197 0.7295", "Si": "0.1651 0.7480 0.9654; 0.4982 0.2562 0.9430; 0.3359 0.6571 0.2107; 0.3296 0.5024 0.4976; 0.8320 0.4177 0.2204; 0.6641 0.6583 0.2184", "Mg": "0.3345 0.9997 0.9705; 0.3364 0.9980 0.4690; 0.3325 0.1622 0.7143; 0.5025 0.4218 0.7170; 0.3328 0.6731 0.7266; 0.6638 0.0053 0.9755", "N": "0.0015 0.9978 0.2198; 0.1685 0.2534 0.2191; 0.0003 0.1672 0.4619; 0.1772 0.4266 0.4647; 0.0014 0.0009 0.7202; 0.1568 0.2530 0.7189; 0.0013 0.1644 0.9772; 0.1660 0.4192 0.9702; 0.9900 0.4933 0.2225; 0.1837 0.7363 0.2017; 0.9993 0.6665 0.4593; 0.1606 0.9055 0.4625; 0.9949 0.5023 0.7164; 0.1555 0.7505 0.7452; 0.0103 0.6689 0.9832; 0.1620 0.8972 0.9810; 0.3319 0.0047 0.2179; 0.4990 0.2595 0.2069; 0.3359 0.1751 0.4705; 0.4860 0.4290 0.4722; 0.3348 0.9881 0.7219; 0.5085 0.2510 0.7332; 0.3478 0.1825 0.9686; 0.4970 0.4142 0.9643; 0.3323 0.5081 0.2273; 0.4964 0.7192 0.2185; 0.3303 0.6548 0.4622; 0.5079 0.9054 0.4481; 0.3205 0.4992 0.7049; 0.5127 0.7483 0.7196; 0.3226 0.6652 0.9755; 0.5031 0.9036 0.9901; 0.6688 0.0099 0.2233; 0.8322 0.2633 0.2164; 0.6627 0.1721 0.4709; 0.8317 0.4163 0.4435; 0.6670 0.0003 0.7154; 0.8347 0.2529 0.7225; 0.6544 0.1856 0.9693; 0.8346 0.4203 0.9952; 0.6756 0.5001 0.2210; 0.8204 0.7432 0.2168; 0.6686 0.6635 0.4381; 0.8327 0.9170 0.4676; 0.6792 0.5069 0.7164; 0.8349 0.7516 0.7219; 0.6679 0.6601 0.9996; 0.8382 0.9136 0.9721"}}, "run_times": ["one route's r²SCAN+rVV10 relaxations and elastic bands in our DFT code, with starts and steps from PET-MAD (96 atoms): 798 s on 8 vCPUs (AMD EPYC).", "a search for paths with PET-MAD, and its r²SCAN+rVV10 saddles in our DFT code, 2 runs (96 atoms): 2,672 to 5,951 s each on 16 vCPUs (AMD EPYC).", "r²SCAN+rVV10 single points in our DFT code, with a search for lower electronic states and Bader charges (96 atoms): 330 s on 16 vCPUs (AMD EPYC).", "the phases, bands and saddle relaxed again in r²SCAN, in our DFT code, with steps from PET-MAD (96 atoms): 440 s on 8 vCPUs (AMD EPYC).", "r²SCAN single points in our DFT code, with a search for lower electronic states (96 atoms): 96 s on 16 vCPUs (Intel Xeon).", "the phases, bands and saddle relaxed again in PBEsol, in our DFT code, with steps from PET-MAD (96 atoms): 666 s on 8 vCPUs (AMD EPYC).", "PBEsol single points in our DFT code, with a search for lower electronic states (96 atoms): 51 s on 16 vCPUs (AMD EPYC).", "the phases, bands and saddle relaxed again in LDA, in our DFT code, with steps from PET-MAD (96 atoms): 302 s on 8 vCPUs (AMD EPYC).", "LDA single points in our DFT code, with a search for lower electronic states (96 atoms): 74 s on 16 vCPUs (AMD EPYC).", "HSE06 single points in our DFT code, with a search for lower electronic states (96 atoms): 49 s on one H200.", "r²SCAN+rVV10 single points in our DFT code, with a search for lower electronic states and Berry phases (96 atoms): 104 s on 16 vCPUs (AMD EPYC).", "r²SCAN single points in our DFT code, with a search for lower electronic states and Berry phases (96 atoms): 121 s on 16 vCPUs (AMD EPYC).", "PBEsol single points in our DFT code, with a search for lower electronic states and Berry phases (96 atoms): 114 s on 16 vCPUs (AMD EPYC).", "LDA single points in our DFT code, with a search for lower electronic states and Berry phases (96 atoms): 81 s on 16 vCPUs (AMD EPYC)."]}